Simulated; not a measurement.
{"formula": "Nb6Rh5Ir", "space_group": "Immm", "property": "optical response and colour of a metal", "method": {"name": "r²SCAN", "program": "dft", "known_error": "In our tests on 21 metals, its reflectance near 633 nm missed the measured one by 4 percentage points in the median, but by 19 to 28 in copper, TiN and AuAl₂, and in an earlier test by 38 in VN."}, "notes": ["The spectrum is that of independent particles, without local fields or spin–orbit coupling. The free electrons' damping isn't calculated, but taken as 0.1 eV. The transitions between bands are smeared by 0.1 eV, and their lifetimes, which would smooth peaks and dips, are left out.", "A reflectance is a flat surface's at normal incidence, and the colour is that of its mirror reflection in daylight. They and ε are means over polarisations. The film is free-standing and has that mean ε, and the sunlight is AM1.5G. The sphere is far smaller than the wavelength, and a value for a range is a mean over photon energy.", "The lowest plasmon is taken as the first energy at which ε₁ rises through zero with an ε₂ under 2, or under 5 if that zero is sharp. The strongest peak of energy loss can lie far higher. Over 8 eV ε₁ often grazes zero, so the plasmon can be many eV wide, and another zero could have counted. Its energy hasn't been tested against measurement."], "structure": {"cell": {"a": 4.035, "b": 7.699, "c": 12.096}, "sites": [["Nb", "4g", 0, 0.2503, 0], ["Nb", "8l", 0, 0.2499, 0.3335], ["Rh", "2b", 0, 0.5, 0.5], ["Rh", "4i", 0, 0, 0.1668], ["Rh", "4j", 0.5, 0, 0.3327], ["Ir", "2c", 0.5, 0.5, 0]], "relaxed_in": "r²SCAN", "starting_structure": "a calculated one from the Alexandria database"}, "values": {"unscreened_plasma_energy_of_free_electrons_eV": 7.07, "least_unscreened_plasma_energy_over_polarisations_eV": 6.44, "polarisation_of_plasmon_and_onset": "along a", "lowest_plasmon_eV": 9.89, "interband_onset_eV": null, "reflectance_percent": {"450 nm": 62, "550 nm": 63, "633 nm": 59, "650 nm": 59}, "permittivity_at_633_nm": {"ε1": 5.6, "ε2": 34}, "interband_ε2": {"0.5 eV": 48, "0.75 eV": 29, "1 eV": 20, "1.25 eV": 16, "1.5 eV": 18, "2 eV": 34, "3 eV": 21, "5 eV": 15}, "colour_CIELAB": {"L*": 83, "a*": -2, "b*": 0, "C*": 2}, "sunlight_absorbed_by_an_opaque_piece_percent": 34, "daylight_through_a_10_nm_film_percent": 12, "width_of_hyperbolic_range_eV": 0.0, "absorption_of_a_small_sphere_in_water_um2_per_um3": {"400 to 700 nm": 9.4, "700 to 1350 nm": 5.2}, "mean_interband_ε2_from_800_to_2500_nm": 24}, "ground_state": {"method": "r²SCAN", "program": "dft", "energy_above_hull_meV_per_atom": 29, "magnetic_order": "none"}, "notes_on_the_results": {"notes": ["The free electrons' plasma energy is 7.07 eV (7.4 along a, 6.4 along b and 7.3 along c). The plasmon is given for light polarised along a, where the crystal conducts best. That polarisation's ε₁ first rises through zero at 1.45 eV, but with an ε₂ of 21 that is too damped to count as a plasmon. The lowest zero that is sharp, or has little loss, is the plasmon at 9.89 eV.", "Up to 8 eV, the mean ε₂ of the transitions between bands has a local peak of 36 at 2.1 eV. For light polarised along a, the ε₂ of the transitions between bands is already over 1 at 0.3 eV, the lowest energy that is looked at, so no onset is given. A clear window, in which it stays under 1 just above the plasmon, is looked for only where the plasmon lies under 5 eV.", "At 633 nm, depending on the polarisation, it reflects 62% along a, 53% along b and 62% along c, a contrast of 9 points.", "Between 0.5 and 5 eV, a small sphere of it in water absorbs with its most prominent peak at 1.40 eV, where its cross-section for each volume is 9.0 μm² per μm³ and ε is −4.2 + 13i for the polarisation that absorbs most. By 5 eV that cross-section has risen further, to 36. The sphere's plasmon needs ε₁ near −3.5 and a small ε₂.", "From 3.04 eV to 4.24 eV, ε₁ is negative for one polarisation and positive for another, and that is the widest of several such stretches. But to count as hyperbolic it has to be larger in size than ε₂ in both, and no such range is 0.05 eV wide. Within that stretch it comes nearest at 3.44 eV, where ε is −6.7 + 15i along a, 5.2 + 16i along b and −6.9 + 15i along c."]}, "run_times": {"this_property": ["r²SCAN single point with independent-particle optics (12 atoms, 324 k-points, 162-point k-mesh for the optics, 211 bands, k·p interpolation between the k-points): 4.9 min on 4 vCPUs (Intel Xeon)."]}}